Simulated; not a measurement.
{"material": "amorphous Sb₅₄Te₄₆", "family": "infrared chalcogenide glasses", "design": {"base": "Sb", "second": "Te", "second_percent": 46, "third": null, "third_percent": 0, "fourth": null, "fourth_percent": 0}, "nominal_atomic_percent": {"Sb": 54.0, "Te": 46.0}, "method": "A learned potential (a NEP) cooled 6 melts of about 100 atoms (starting temperature 1200 K) at 2.1 K/ps, under 0.3 GPa, and another, PET-MAD, annealed them. r²SCAN+rVV10 then relaxed each glass's atoms and volume at 0 K. The melts were cooled under a load, which was chosen to bring six trial glasses near their measured densities. So fast a quench leaves more disorder than a real glass has, and the composition may really crystallise or unmix. The cells were relaxed in r²SCAN+rVV10 at one k-point, without spin, first by VASP and then more tightly by our DFT code, which moved a cell's atoms by up to 0.54 Å. The density, the neighbours, the spectrum and HSE06's levels are our DFT code's, of the cells as it left them. The moduli, the formation energy and any dielectric constant are VASP's, of the cells as VASP had left them. A cell counts as relaxed if no force is over 0.15 eV/Å. A learned potential proposes how the ions follow a strain or a field, and directions in which it slides are pinned. That can leave one cell's modulus a fifth too high. The moduli are Voigt's averages, an upper bound. Neighbours are counted within 0.4 Å of the sum of their covalent radii but not across four-membered rings, and their means are over the atoms. The mean bond length averages each kind of bond's median. The formation energy is from the elements' crystals and molecules, whose runs had their own cutoff and k-meshes, with no correction. The electrons' responses are plain r²SCAN's. The spectrum is our DFT code's, of independent electrons on a 2×2×2 mesh, with the empty bands raised by HSE06's shift. Tauc's line is fitted where α is 100,000 to 400,000 per cm. The index is at 1550 nm, from that spectrum alone. The index leaves out the defects' absorption, below the Tauc gap or under 0.25 eV in r²SCAN. A nearly gapless cell's index can be a fifth from the others'. In plain r²SCAN the mean gap of the cells is 0.47 eV at Γ, but 0.24 eV on the spectrum's mesh, so a gap at Γ can overstate a cell's band gap.", "check_against_measurements": {"summary": "Against measurements on chalcogenide films and glasses, this method's mean error, and its root-mean-square error in a change, were: density 3% low and 4% (32 cases, and 1 with no value); Young's modulus 14% low and 20% (32 cases); index 7% high and 11% (18 cases); dielectric constant κ 4% high and 24% (8 cases, and 2 with no value); Tauc gap 22% low and 29% (27 cases). Over amorphous materials of all sorts, they were 1% high and 2% for 50 bond lengths, and 1% high and 13% for 53 coordination numbers. Between like materials the Tauc gap did no better than predicting no change. There were too few cases to judge dielectric constant κ. No formation energy or thermal conductivity was compared. The check didn't have our DFT code's relaxation, spectra and levels, so the errors with those are untested.", "properties": {"density": {"bar": "met", "least_change_taken_as_resolved": "10%"}, "Young's modulus": {"bar": "missed, with an error in a change of 20%, against a bar of 13% and 44% for predicting no change", "least_change_taken_as_resolved": "22%"}, "refractive index": {"bar": "missed, with an error in a change of 11%, against a bar of 3.5% and 22% for predicting no change", "least_change_taken_as_resolved": "13%"}, "mean bond length": {"bar": "missed, with an error in a change of 2.7% among films, against a bar of 2% and 22% for predicting no change", "least_change_taken_as_resolved": "4%"}, "mean coordination number": {"bar": "missed, with an error in a change of 13% (15% among films), against a bar of 10% and 69% for predicting no change", "least_change_taken_as_resolved": "17%"}}, "failed": {"Tauc gap, between like materials": "an error in a change of 29%, against a bar of 9% and 24% for predicting no change"}}, "density_g_per_cm3": {"mean": 5.96, "standard_error": 0.025, "cells": 6}, "youngs_modulus_gpa": null, "refractive_index": {"mean": 5.317, "standard_error": 0.066, "cells": 6}, "tauc_gap_ev": {"mean": 0.503, "standard_error": 0.032, "cells": 6}, "mean_coordination": {"mean": 2.767, "standard_error": 0.024, "cells": 6}, "mean_bond_length_angstrom": {"mean": 2.896, "standard_error": 0.004, "cells": 6}, "formation_energy_ev_per_atom": {"mean": 0.031, "standard_error": 0.002, "cells": 6}, "reuss_lower_bound_on_youngs_modulus_gpa": null, "neighbours": {"Sb": {"Sb": {"number": 1.383, "median_distance_angstrom": 2.923}, "Te": {"number": 1.861, "median_distance_angstrom": 2.887}}, "Te": {"Sb": {"number": 2.185, "median_distance_angstrom": 2.887}, "Te": {"number": 0.022, "median_distance_angstrom": 2.83}}}, "spectrum": {"note": "Near and below the gap it includes the defect states that so fast a quench leaves. There one cell's transition can dominate, and so coarse a mesh can exaggerate it. Points that those lowest transitions dominate are left out.", "photon_energy_ev": [1.0, 1.5, 2.0, 2.5, 3.0, 3.5], "epsilon_2": [12.197, 20.144, 25.56, 24.848, 20.783, 16.616]}, "each_cells_hse06_gap_between_levels_at_gamma_ev": [0.784, 0.725, 0.827, 0.437, 0.585, 0.503], "hse06_shift_of_the_spectrum_ev": 0.226, "each_cells_refractive_index": [5.165, 5.228, 5.518, 5.47, 5.364, 5.244], "notes_on_the_results": {"why_null": "Values of youngs_modulus_gpa and reuss_lower_bound_on_youngs_modulus_gpa that aren't known to be sound are left out.", "remarks": ["6 of the 6 melts showed Bragg peaks at first, and ended amorphous only when cooled again, faster.", "Cell 1 gave no response to a field. The electrons didn't reach self-consistency.", "Cell 2 gave no response to a field. The electrons didn't reach self-consistency.", "Cell 3 gave no response to a field. The electrons didn't reach self-consistency.", "Cell 4 gave no response to a field. As VASP had left it, its gap in r²SCAN is under 0.25 eV, which is too narrow for a finite field.", "Cell 4 gave no elastic constants. They came out unstable, which this method's noise can cause.", "HSE06's highest filled and lowest empty levels at Γ may be a defect's.", "HSE06's shift is how much further apart it puts the six levels on each side of the gap, on average, than r²SCAN does.", "Tauc's line is fitted to the cells' mean r²SCAN spectrum of independent electrons, raised by HSE06's shift, where α is 100,000 to 400,000 cm⁻¹.", "The cells that have a spectrum have a mean density of 5.960 g/cm³.", "These cells' mean spectrum absorbs at the index's wavelength (α is about 70,000 cm⁻¹), so that figure is the real part."]}, "run_times": ["melt and quench on a learned NEP in LAMMPS, and an anneal on PET-MAD-S 1.6, 6 runs (100 atoms): 1,356 to 1,401 s each on 4 vCPUs (AMD EPYC).", "r²SCAN+rVV10 relaxation in our DFT code, 6 runs (100 atoms): 61 to 158 s each on 8 vCPUs (AMD EPYC).", "r²SCAN optical spectrum and HSE06 levels in our DFT code, 6 runs (100 atoms): 124 to 224 s each on 16 vCPUs (AMD EPYC)."]}